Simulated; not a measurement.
{"formula": "AgBiNpS4", "space_group": "Imma", "property": "magnetic ordering temperature, exchange couplings and magnons", "method": {"name": "r²SCAN linear response, with a classical Monte Carlo", "program": "The DFT code and UppASD 6.0.2", "known_error": "Our tests had too few crystals with such spins to give its error."}, "notes": ["These values belong to the calculated collinear order, which may well not be the real one, and another order would have others.", "The spins are turned slightly, with all the electrons free to relax, and the energy is mapped on E = −Σ J e·e over pairs of unit vectors, so a positive J favours parallel spins.", "The response is on a k-mesh of 48 points, with 292 empty bands and a smearing of 0.05 eV.", "The Curie–Weiss temperature is much rougher than an ordering temperature, and can have the wrong sign where couplings compete.", "With the same couplings, quantum spins S would have mean-field and Curie–Weiss temperatures (S + 1)/S times as large as these classical ones.", "The remaining notes are on the crystal's structure and ground state.", "A partly filled 5f shell has several states in r²SCAN, and a calculation can end in one that is up to 0.1 eV per atom above the lowest, with another gap and another ranking of the magnetic orders.", "The ground state's moments on neptunium are the spins alone, without the orbital moments that spin–orbit coupling brings. The real moments on neptunium, and their order, may be quite different, or they may vanish.", "r²SCAN puts the filled 5f levels of neptunium too high and the empty ones too low, so the real gap may be much wider than r²SCAN's.", "r²SCAN+rVV10 can choose the wrong magnetic order, or give one to a crystal that really has none."], "caution": "Some of these results are doubtful; see the notes after them.", "structure": {"cell": {"a": 7.892, "b": 8.054, "c": 11.335}, "sites": [["Ag", "4e", 0, 0.25, 0.626], ["Bi", "4c", 0.25, 0.25, 0.25], ["Np", "4a", 0, 0, 0], ["S", "8h", 0, 0.0024, 0.2358], ["S", "8i", 0.2318, 0.25, 0.0025]], "relaxed_in": "r²SCAN+rVV10", "starting_structure": "a calculated one from the Alexandria database"}, "values": {"neel_temperature_K": null}, "ground_state": {"method": "r²SCAN+rVV10", "program": "dft", "energy_above_hull_meV_per_atom": 20, "magnetic_order": "antiferromagnetic"}, "notes_on_the_results": {"notes": ["Because of the f moments of Np, none of the figures below is given as a value.", "In this calculation it is an insulator. Its spins are Np 3.00 μB, with what they induce around them. Spin–orbit coupling is left out, and the functional describes the f moments of Np badly, so what follows may be far from the truth.", "The chief couplings in meV, each with the first atom's number of such neighbours and how their spins lie: Np–Np +3.00 (2 at 4.03 Å, parallel), −0.14 (2 at 7.89 Å, opposed), −0.19 (4 at 7.99 Å, half opposed), −0.03 (4 at 7.99 Å, half opposed), −0.20 (2 at 8.05 Å, parallel).", "All of one atom's couplings add up to: Np +5.73 meV. In such a sum each counts as positive where it favours this order. The model fades them out between 7 and 14 Å, and each sum is of the faded ones, though the chief couplings are given whole. In the model, parallel spins lie 0.53 meV per spin above this order, with the structure held.", "Cooled in UppASD, the model ends in another collinear order, 0.41 meV per spin below this order. That gain is 12.6% of the cooled state's energy. In that state the Np–Np pairs at 7.89 Å that are opposed in this order have a mean cosine of +1.00, and the Np–Np pairs at 7.99 Å that are parallel in this order have a mean cosine of −1.00.", "In a classical Monte Carlo (UppASD) the cooled state orders at 11 K, against 25 K in mean field. That state isn't the collinear order that was calculated. Couplings from small turns may not hold so far from the calculated order, so they suggest only that turning some spins would lower it. The Curie–Weiss temperature is +18 K for these classical spins.", "In our tests this response put near neighbours' couplings up to about 4 meV too far in favour of the order that it started from. With couplings as weak as these, that can decide whether the order is stable, and raise its temperature and its magnons' energies and speeds.", "The remaining notes are on the crystal's structure and ground state.", "The ground state's band edges weren't searched for again with spin–orbit coupling, so its gap with that may be too wide."]}, "run_times": {"this_property": ["r²SCAN single point (28 atoms, 24 k-points, spin-polarised, light settings): 4.0 min on 16 vCPUs (Intel Xeon).", "r²SCAN single point with exchange couplings (28 atoms, 48 k-points, spin-polarised): 13 min on 32 vCPUs (Intel Xeon).", "UppASD, classical Heisenberg Monte Carlo temperature scan with the model's ground state (4 spins and 140 couplings per cell, supercells of some thousands of spins): 26 s on 16 vCPUs (AMD EPYC).", "Together these used 8.3 vCPU-hours."]}}